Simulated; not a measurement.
{"formula": "KLaSiS4", "space_group": "P2_1/m", "property": "point defect", "of": {"defect": "Si vacancy"}, "method": {"name": "r²SCAN+rVV10 supercell at one k-point, searched from several starting structures in PBEsol, corrected for its size, and set against HSE06's band edges", "program": "VASP 6.6.1, with our DFT code for the band edges and the permittivity, and pydefect 0.10.1 for the correction"}, "notes": ["Charges from +2 to −4 were calculated, in a supercell of 56 atoms whose images lie 11.2 Å apart. There, at one mean-value k-point, away from Γ, VASP relaxed 49 defect structures with PBEsol, and then, with r²SCAN+rVV10, the best at each charge that the defect held. A relaxation stops, often at its first step in the second functional, once it is predicted to gain under 4 meV more in the first or 8 meV in the second, and that gain is counted. One that runs out of steps may have up to 50 meV left. The size correction (after Kumagai and Oba) uses a static permittivity taken as 7 to 92 by axis. In our DFT code's perturbation theory with r²SCAN a polar vibration is imaginary, at 36i cm⁻¹, so the crystal has no static permittivity of its own, and that vibration is taken as real and very soft.", "The remaining notes are on the crystal's structure and ground state.", "The gap in r²SCAN+rVV10 is typically 20 to 30% too narrow, by our tests."], "caution": "Some of these results are doubtful; see the notes after them.", "structure": {"cell": {"a": 6.564, "b": 6.571, "c": 8.604, "beta": 107.51}, "sites": [["K", "2e", 0.2218, 0.25, 0.4326], ["La", "2e", 0.267, 0.25, 0.9476], ["Si", "2e", 0.7103, 0.25, 0.8092], ["S", "2e", 0.8898, 0.25, 0.0619], ["S", "2e", 0.906, 0.25, 0.6564], ["S", "4f", 0.5002, 0.0024, 0.2317]], "relaxed_in": "r²SCAN+rVV10", "starting_structure": "a calculated one from the Materials Project"}, "values": {"stable_charges": null, "transition_levels": null, "formation_energy_with_fermi_level_at_valence_band_top_eV": null, "formation_energy_with_fermi_level_in_mid_gap_eV": null}, "ground_state": {"method": "r²SCAN+rVV10", "program": "our DFT code", "energy_above_hull_meV_per_atom": 0, "magnetic_order": "none"}, "notes_on_the_results": {"notes": ["By its imaginary polar vibration the perfect crystal would distort at 0 K, and these numbers are for the undistorted form.", "The band edges are HSE06's, by our DFT code, 3.5 eV apart. Aligned by the mean electrostatic potential, HSE06's valence-band top lies 0.38 eV below r²SCAN+rVV10's, and its conduction-band bottom 0.18 eV above r²SCAN+rVV10's, whose gap is 2.98 eV with the supercell's settings. Unless it is said below, a deep level stays put while those edges move, so its depth changes by that edge's shift.", "The defect's levels aren't settled, since the perfect crystal itself gains by the distortion that the defect sets off.", "What follows is what came out all the same, and none of it is settled. Started from the distortion around one of the defect's states, the perfect supercell falls by 0.15 eV in PBEsol, and each state's energy may hold a gain of that kind. As the Fermi level rises through the gap, the defect's charge goes from +2 to 0, then −2, then −4. (+2/0) lies 1.38 eV above the valence-band top and 2.16 eV below the conduction-band bottom. It takes more than one electron at once (negative U), and there the charge +1 lies 0.53 eV higher. (0/−2) lies 1.76 eV above the valence-band top and 1.78 eV below the conduction-band bottom. It takes more than one electron at once (negative U), and there the charge −1 lies 0.27 eV higher. (−2/−4) lies 2.31 eV above the valence-band top and 1.22 eV below the conduction-band bottom. It takes more than one electron at once (negative U), and there the charge −3 lies 0.11 eV higher with its hole self-trapped (and its self-interaction taken out).", "At a charge of −4, its 4 nearest S (at first 2.10 to 2.14 Å away) move about 0.25 Å outwards. At a charge of −2, its 4 nearest S (at first 2.10 to 2.14 Å away) move by up to 0.3 Å outwards and 0.4 Å inwards, and two S have formed a bond of 2.09 Å. At a charge of 0, its 4 nearest S (at first 2.10 to 2.14 Å away) move about 0.3 Å inwards, and 4 atoms have between them formed 2 S–S bonds of 2.09 Å. At a charge of +2, one S atom nearby moves 1.9 Å, into the empty site, and then has 3 S at 2.01 to 2.06 Å.", "Formation energy, not settled: 1.78 eV with the Fermi level in mid-gap (−0.97 eV at the valence-band top and −4.21 eV at the conduction-band bottom), under the conditions of growth that favour the defect most, with a chemical potential, counted from the element at 0 K, of −2.91 eV for Si, in equilibrium with solid K₂SiS₃ (structure by analogy), solid K₂S₅ from the Materials Project and solid LaS₂ from the Materials Project. Under the conditions that favour it least, it costs 2.91 eV more. Where the energy is below zero, the defect would form until it had moved the Fermi level.", "At a charge of −1 the defect can capture a hole from the valence-band top, which frees 2.03 eV. Its luminescence isn't settled, since its levels aren't, so these numbers are only for information. The atoms then move, by 19.4 amu^½ Å in mass-weighted distance, and give 2.24 eV to phonons, which is more than that, so it gives off no light. Of that relaxation, 0.25 eV is the correction for the cell's size, mostly for the ions' polarisation beyond it. The motion and its forces are only those within the cell. By the forces that set off that motion, the phonons' mean energy is 7 meV, and so the Huang–Rhys factor is 325. The two states' parabolas cross 0.01 eV up, which is the classical barrier to capture without light. Any error in HSE06's gap passes into these energies. This capture is at the level (0/−1), 2.03 eV above the valence-band top and 1.51 eV below the conduction-band bottom. That isn't among the levels above, since the state at a charge of −1 misses being stable by 0.27 eV where it comes nearest. In that state, with one unpaired electron and 79% of the atoms' spin on one S, its 4 nearest S (at first 2.10 to 2.14 Å away) move by up to 0.2 Å outwards and 0.4 Å inwards, and two S have formed a bond of 2.11 Å.", "At a charge of −2 or above, the vacancy's holes can bond the anions around it in many ways. So further starting structures brought those anions together, or moved one towards the empty site. The most promising new structures, if any, were also relaxed in r²SCAN+rVV10, and count where it finds them clearly lower. A still lower one isn't ruled out. Much of the conduction-band bottom lies on La, whose 4f levels r²SCAN+rVV10 misplaces, so the defect's levels are less sure than usual.", "At a charge of +2 it has in effect become S on Si's site beside a vacancy of S. No barrier to that change was calculated, so a plain vacancy may persist, with other levels. Only the nearest neighbours are listed, so longer bonds may be left out."], "on_the_method": {"known_error": "This sort of defect wasn't checked systematically, but donors' levels deeper than 0.1 eV were 0.4 eV from measured ones on average, and anion vacancies' 0.6 eV; formation energies were 0.5 eV off for Schottky and Frenkel pairs, nearly all in halides, and a like calculation of neutral oxygen vacancies was 0.8 eV off."}}, "run_times": {"this_property": ["Our DFT code, r²SCAN single point (14 atoms, 24 k-points): 7 s on 4 vCPUs (AMD EPYC).", "Our DFT code, r²SCAN single point (14 atoms, 120 k-points): 8 s on 16 vCPUs (AMD EPYC).", "Our DFT code, r²SCAN single point with band energies (14 atoms, 24 k-points, bands at 76 k-points): 9 s on 16 vCPUs (AMD EPYC).", "Our DFT code, r²SCAN single point with band energies (14 atoms, 24 k-points, bands at 21 k-points): 11 s on 4 vCPUs (AMD EPYC).", "Our DFT code, HSE06 single point with band energies (14 atoms, 18 k-points, bands at 2 k-points): 61 s on 16 vCPUs (Intel Xeon).", "Our DFT code, r²SCAN single point with band energies (14 atoms, 60 k-points, bands at 4 k-points): 19 s on 4 vCPUs (Intel Xeon).", "Our DFT code, r²SCAN DFPT Γ-point phonons, permittivity and Born charges with their ground state (14 atoms, 24 k-points, further k-points of its own for the field's response): 27 s on 16 vCPUs (Intel Xeon).", "Our DFT code, r²SCAN DFPT Γ-point phonons with their ground state (14 atoms, 96 k-points): 46 s on 16 vCPUs (Intel Xeon).", "pydefect, finite-size charge corrections, 54 runs: 2 to 9 s each on 4 vCPUs, summing to 2.8 min.", "Its runs, timed or not, include those on the perfect crystal, and any on an element, but not those behind its hull of competing phases."]}}